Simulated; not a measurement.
{"formula": "Y3Ag2Al9", "space_group": "Immm", "property": "electric field gradients and quadrupole couplings", "method": {"name": "r²SCAN", "program": "dft", "known_error": "In our tests on 74 crystals, 83 quadrupole couplings of various elements lay typically 10% from the measured ones, and within 25% four times in five, though small ones can be far off."}, "notes": ["The gradients are for atoms at rest. Vzz is the tensor's principal value of largest size. A coupling is the size of eQVzz/h, for the isotope's tabulated quadrupole moment Q (Stone, IAEA, INDC(NDS)-0833, 2021). A site's number counts its element's sites in the structure's order."], "caution": "Some of these results are doubtful; see the notes after them.", "structure": {"cell": {"a": 4.311, "b": 10.063, "c": 12.439}, "sites": [["Y", "2a", 0, 0, 0], ["Y", "4i", 0, 0, 0.3094], ["Ag", "4h", 0, 0.2099, 0.5], ["Al", "2d", 0.5, 0, 0.5], ["Al", "8l", 0, 0.2788, 0.1335], ["Al", "8l", 0, 0.3717, 0.3386]], "relaxed_in": "r²SCAN", "starting_structure": "a calculated one from the Alexandria database"}, "values": {"sites": {"Y1": {"Vzz_1e21_V_per_m2": -3.55, "asymmetry": 0.27}, "Y2": {"Vzz_1e21_V_per_m2": -2.38, "asymmetry": 0.69}, "Ag": {"Vzz_1e21_V_per_m2": 1.58, "asymmetry": 0.21}, "Al1": {"Vzz_1e21_V_per_m2": -1.64, "asymmetry": 0.33, "Vzz_axis": "along c", "isotope": "27Al", "quadrupole_coupling_size_MHz": 5.81, "highest_NQR_line_MHz": 1.71}, "Al2": {"Vzz_1e21_V_per_m2": 1.73, "asymmetry": 0.48, "Vzz_axis": "at 72° to its shortest bond (to Al)", "isotope": "27Al", "quadrupole_coupling_size_MHz": 6.15, "highest_NQR_line_MHz": 1.77}, "Al3": {"Vzz_1e21_V_per_m2": 0.78, "asymmetry": 0.42, "Vzz_axis": "at 30° to its shortest bond (to Al)", "isotope": "27Al", "quadrupole_coupling_size_MHz": 2.77, "highest_NQR_line_MHz": 0.803}}}, "ground_state": {"method": "r²SCAN", "program": "dft", "energy_above_hull_meV_per_atom": 14, "magnetic_order": "none"}, "notes_on_the_results": {"notes": ["By Löwdin's projections, Al1's p orbital along the axis of Vzz holds 0.79 electrons, and the two across it 0.78 each on average; Al2's p orbital along the axis of Vzz holds 0.70 electrons, and the two across it 0.82 each on average; Al3's p orbital along the axis of Vzz holds 0.75 electrons, and the two across it 0.82 each on average. These counts move charge from anions to cations, so they compare only between sites with like neighbours, and to about 0.03 electron. In our tests an imbalance of under 0.2 electron followed the gradient poorly.", "At Y1, Y2 and Ag, a coarser mesh of k-points may change the gradient by up to a quarter, or by 0.04 × 10²¹ V/m² where it is small."]}, "run_times": {"this_property": ["r²SCAN single point with electric field gradients, 2 runs (14 atoms): 8 s (375 k-points) and 11 s (675 k-points) on 16 vCPUs (AMD EPYC).", "r²SCAN single point (14 atoms, 324 k-points): 10 s on 16 vCPUs (AMD EPYC).", "Together these used 7.7 vCPU-minutes."]}}